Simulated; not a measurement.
{"formula": "K2AcSbTe4", "space_group": "P2/m", "property": "electric field gradients and quadrupole couplings", "method": {"name": "r²SCAN+rVV10", "program": "dft", "known_error": "In our tests on 74 crystals, 83 quadrupole couplings of various elements lay typically 10% from the measured ones, and within 25% four times in five, though small ones can be far off."}, "notes": ["The gradients are for atoms at rest. Vzz is the tensor's principal value of largest size. A coupling is the size of eQVzz/h, for the isotope's tabulated quadrupole moment Q (Stone, IAEA, INDC(NDS)-0833, 2021). A site's number counts its element's sites in the structure's order.", "Spin–orbit coupling is left out, which can move the gradients at and beside Sb and Te. In our tests it moved some heavy elements' by next to nothing, and Bi's in Bi₂Se₃ by over half.", "We haven't compared a gradient at Ac with measurement, so the known error doesn't cover it.", "The remaining notes are on the crystal's structure and ground state.", "The gap in r²SCAN+rVV10 is typically 20 to 30% too narrow, by our tests.", "With spin–orbit coupling a gap in r²SCAN+rVV10 is usually too narrow, so it needn't be nearer the real one than the gap without."], "structure": {"cell": {"a": 8.08, "b": 4.645, "c": 8.559, "beta": 108.24}, "sites": [["K", "1a", 0, 0, 0], ["K", "1e", 0.5, 0.5, 0], ["Ac", "1f", 0, 0.5, 0.5], ["Sb", "1g", 0.5, 0, 0.5], ["Te", "2m", 0.2583, 0, 0.723], ["Te", "2n", 0.2788, 0.5, 0.2868]], "relaxed_in": "r²SCAN+rVV10", "starting_structure": "a calculated one from the Alexandria database"}, "values": {"sites": {"K1": {"Vzz_1e21_V_per_m2": -0.57, "asymmetry": 0.44, "isotope": "39K", "quadrupole_coupling_size_MHz": 0.834, "highest_NQR_line_MHz": 0.43}, "K2": {"Vzz_1e21_V_per_m2": -0.91, "asymmetry": 0.48, "isotope": "39K", "quadrupole_coupling_size_MHz": 1.33, "highest_NQR_line_MHz": 0.689}, "Ac": {"Vzz_1e21_V_per_m2": 7.85, "asymmetry": 0.76}, "Sb": {"Vzz_1e21_V_per_m2": -2.52, "asymmetry": 0.73, "Vzz_axis": "at 62° to its shortest bond (to Te)", "isotope": "121Sb", "quadrupole_coupling_size_MHz": 33.1, "highest_NQR_line_MHz": 9.16}, "Te1": {"Vzz_1e21_V_per_m2": 29.0, "asymmetry": 0.1}, "Te2": {"Vzz_1e21_V_per_m2": -30.9, "asymmetry": 0.32}}}, "ground_state": {"method": "r²SCAN+rVV10", "program": "dft", "energy_above_hull_meV_per_atom": 29, "magnetic_order": "none"}, "notes_on_the_results": {"notes": ["By Löwdin's projections, Sb's p orbital along the axis of Vzz holds 0.87 electrons, and the two across it 0.83 each on average. These counts move charge from anions to cations, so they compare only between sites with like neighbours, and to about 0.03 electron. In our tests an imbalance of under 0.2 electron followed the gradient poorly."]}, "run_times": {"this_property": ["r²SCAN+rVV10 single point with electric field gradients (8 atoms, 140 k-points): 32 s on 4 vCPUs (AMD EPYC).", "r²SCAN+rVV10 single point (8 atoms, 140 k-points): 37 s on 4 vCPUs (AMD EPYC).", "Together these used 4.6 vCPU-minutes."]}}